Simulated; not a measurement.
{"formula": "MgBeSe2", "space_group": "Cm", "property": "lattice thermal conductivity", "of": {"temperature_K": 600}, "method": {"name": "the phonons' Boltzmann equation with three-phonon, four-phonon and isotope scattering, and wave-like tunnelling between branches, on forces from r²SCAN", "program": "The DFT code, phono3py 4.13 and FourPhonon 1.3, with our own scripts for the force constants", "known_error": "In our test of r²SCAN near 300 K on 44 crystals that are bonded in three dimensions, it lay typically 13% above single crystals' measured values and 50% above polycrystals', and one in ten was off by a factor of 2."}, "notes": ["Mg and Be are ordered here on sites with like surroundings, over which a real sample may mix them at random. The conductivity is the ordered model's. Scattering by disorder is left out, so the disordered alloy's may be several times lower, above all where it mixes unlike masses.", "The conductivity is a mean over directions, for the perfect lattice as it is at 0 K, whether or not that survives to this temperature.", "The force constants were fitted to the forces in 178 randomly displaced supercells, with Born charges found by perturbation theory with r²SCAN.", "The strongest bonds set the cubic forces' share, which says little of a loosely held atom.", "The carriers' medians are weighted by the heat that each mode carries, and that of the free path needn't be the product of the other two. These medians follow whichever modes still carry the heat, so more scattering can raise them.", "Branches are counted from the lowest at each wavevector.", "The phonons' mesh has 1,350 wavevectors, and a listed mode's share of the heat is that of all its equivalent wavevectors together. The modes nearest Γ also stand for the longer waves that the mesh misses, so their shares, and those of the lowest frequencies, depend on the mesh. The four-phonon rates are sampled at random, so the lifetime and share of a mode that is scattered mostly that way can be far off.", "Tunnelling between branches is in the conductivity, and is left out of the shares of the heat and of the medians.", "An element's sites are numbered in the order in which the structure lists them.", "Wavevectors q are in the reciprocal axes of the conventional cell.", "The remaining notes are on the crystal's structure and ground state.", "The gap in r²SCAN is typically 20 to 30% too narrow, by our tests."], "structure": {"cell": {"a": 12.912, "b": 3.875, "c": 6.926, "beta": 99.02}, "sites": [["Mg", "2a", 0, 0, 0], ["Mg", "2a", 0.241, 0, 0.7266], ["Be", "2a", 0.4894, 0, 0.4793], ["Be", "2a", 0.748, 0, 0.2476], ["Se", "2a", 0.2002, 0, 0.0782], ["Se", "2a", 0.4404, 0, 0.7742], ["Se", "2a", 0.6658, 0, 0.5121], ["Se", "2a", 0.9247, 0, 0.323]], "relaxed_in": "r²SCAN", "starting_structure": "a calculated one from the Alexandria database"}, "values": {"conductivity_W_per_m_K": 8.0, "conductivity_by_axis_W_per_m_K": {"a": 7.4, "b": 9.3, "c": 7.5}, "principal_conductivities_W_per_m_K": [7.1, 7.7, 9.3], "isotopically_pure_conductivity_W_per_m_K": 8.3, "conductivity_in_100_nm_grains_W_per_m_K": 5.2, "conductivity_by_axis_within_one_100_nm_grain_W_per_m_K": {"a": 4.5, "b": 6.5, "c": 4.6}, "frequency_below_which_heat_is_carried_in_100_nm_grains_cm-1": {"50%": 75, "90%": 148}, "percent_of_heat_by_the_lowest_three_branches_in_100_nm_grains": 57, "lattice_thermal_diffusivity_mm2_per_s": 4.3, "isochoric_heat_capacity_MJ_per_m3_K": 1.87, "heat_carriers": {"median_free_path_nm": 43, "median_speed_km_per_s": 2.6, "median_lifetime_ps": 15, "percent_of_heat_capacity_that_carries_half_the_heat": 1.8}, "frequency_below_which_heat_is_carried_cm-1": {"50%": 59, "90%": 136}, "percent_of_heat_by_frequency_cm-1": {"0 to 20": 8, "20 to 40": 23, "40 to 60": 20, "60 to 80": 17, "80 to 100": 10, "100 to 120": 7, "120 to 140": 6, "140 to 160": 4, "over 160": 4}, "percent_of_heat_by_branch": {"1": 24, "2": 26, "3": 19, "4": 5, "5": 4, "6": 4, "7 to 24": 16}, "modes_that_carry_the_most_heat": [{"branch": 3, "at": "q = (0, 0, 1/9)", "equivalent_wavevectors": 2, "frequency_cm-1": 28, "speed_km_per_s": 5.3, "lifetime_ps": 70, "percent_of_heat": 1.6}, {"branch": 3, "at": "q = (1/5, 0, 0)", "equivalent_wavevectors": 2, "frequency_cm-1": 30, "speed_km_per_s": 5.6, "lifetime_ps": 60, "percent_of_heat": 1.5}, {"branch": 2, "at": "q = (0, 1/15, 1/9)", "equivalent_wavevectors": 4, "frequency_cm-1": 23, "speed_km_per_s": 3.8, "lifetime_ps": 66, "percent_of_heat": 1.4}, {"branch": 3, "at": "q = (0, 1/15, 0)", "equivalent_wavevectors": 2, "frequency_cm-1": 30, "speed_km_per_s": 5.2, "lifetime_ps": 58, "percent_of_heat": 1.4}, {"branch": 3, "at": "q = (1/5, 1/15, 0)", "equivalent_wavevectors": 4, "frequency_cm-1": 39, "speed_km_per_s": 5.0, "lifetime_ps": 37, "percent_of_heat": 1.4}, {"branch": 1, "at": "q = (0, 0, 1/9)", "equivalent_wavevectors": 2, "frequency_cm-1": 15, "speed_km_per_s": 2.9, "lifetime_ps": 190, "percent_of_heat": 1.3}, {"branch": 2, "at": "q = (1/5, 0, 0)", "equivalent_wavevectors": 2, "frequency_cm-1": 15, "speed_km_per_s": 2.9, "lifetime_ps": 190, "percent_of_heat": 1.2}, {"branch": 3, "at": "q = (0, 1/15, 1/9)", "equivalent_wavevectors": 4, "frequency_cm-1": 42, "speed_km_per_s": 5.3, "lifetime_ps": 28, "percent_of_heat": 1.1}], "heat_capacity_weighted_anharmonic_linewidth_percent_of_frequency": 2.0, "cubic_forces_at_classical_thermal_displacements_percent_of_harmonic": 27, "four_phonon_percent_of_heat_carrying_phonons_scattering": 16, "tunnelling_percent_of_conductivity": 2}, "ground_state": {"method": "r²SCAN", "program": "dft", "energy_above_hull_meV_per_atom": 60, "magnetic_order": "none"}, "notes_on_the_results": {"notes": ["The direction of the lowest principal value lies 39° from the normal to b and c.", "The conductivity would be 21% higher without four-phonon scattering, and 2% lower in the relaxation-time approximation.", "Our own correction for the longest sound waves, which phono3py's mesh samples poorly, gives 9% of the conductivity.", "The grains' walls are taken to scatter every phonon. The conductivity in grains includes 0.16 W/(m K) of tunnelling, which was calculated again with the walls' scattering added to the modes' widths. The values by axis within one grain include tunnelling.", "By the fitted force constants, the lowest optical mode at Γ is 63 cm⁻¹, moving the atoms mostly along b, with 78% of its kinetic energy on Se (45% on Se2 and 24% on Se3) and 21% on Mg (14% on Mg1); and the lowest mode of the waves that double the cell, at q = (0, 0, 1/2), is 51 cm⁻¹, moving the atoms mostly along b, with 83% of its kinetic energy on Se (31% on Se3 and 22% on Se4) and 12% on Mg. A mode can be low because its atoms are heavy, so these shares needn't show which atom is held most loosely.", "A separate calculation of its harmonic spectrum, by frozen waves, found no imaginary mode at its own wavevectors."]}, "run_times": {"this_property": ["Drawing of randomly displaced supercells: 1 s on 4 vCPUs (AMD EPYC).", "r²SCAN single point, 90 runs: from 6 s (40 atoms, 10 k-points) to 19 s (40 atoms, 3×3×3 k-mesh) on 16 vCPUs (AMD EPYC), summing to 15 min.", "r²SCAN single point, 92 runs: from 12 s (24 atoms, 2×2×2 k-mesh) to 30 s (32 atoms, 12 k-points) on 4 vCPUs (AMD EPYC), summing to 30 min.", "r²SCAN DFPT permittivity and Born charges with their ground state (8 atoms, 60 k-points, further k-points of its own for the field's response): 13 s on 16 vCPUs (AMD EPYC).", "phono3py and FourPhonon, phonon Boltzmann transport with three-phonon scattering and randomly sampled four-phonon processes, after a fit of force constants to given forces (8 atoms, 1,350 three-phonon q-points): 4.9 min on 16 vCPUs (Intel Xeon).", "Together these used 7.4 vCPU-hours."]}}